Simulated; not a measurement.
{"material": "amorphous SiO₂/largely crystalline HfO₂ with an oxide layer of 75% Sc and 25% C", "family": "dipole layers between amorphous silica and largely crystalline hafnia", "design": {"dopant": "Sc", "codopant": "C", "share": 25}, "added_cations_1e14_per_cm2": {"C": 1.81, "Sc": 5.44}, "method": "Learned potentials made this structure. NEP89 quenched the two films, and PET-MAD relaxed them, and then, with every mass set to 25 u, melted the middle of the stack at 5000 K, held it at 3200 K for 4.5 ps, cooled it to 1400 K in 9 ps and then to 100 K, and relaxed it. r²SCAN at 500 eV (PAW, Γ point, dipole correction) then relaxed it for up to 12 steps, towards 0.12 eV/Å. Atoms tagged 0 stayed where the potentials put them, and those tagged 2 moved as one body. The undoped stacks' and crystalline oxides' values were calculated beforehand in the DFT code, with the same PAW files. A threshold shift is the vacuum step of a blank, which is the same stack with a layer of HfO₂, less this stack's. In trials with C alone, no chain of bonds joined the silica to the hafnia in 12 of 16 cells. The shift of such a cell is that of two separate faces with the oxide between them, and not of a bonded gate stack. About half of the carbon was free CO₂.", "check_against_measurements": "This method missed its check: for six elements, differences between mean shifts were 0.32 V off, where 0.25 was allowed and predicting no change gives 0.44. That supports a large change's direction, and not its size. The other quantities are unchecked. No measured shift was compared for C. Measured with Sc alone, in other stacks: −0.05 V for a whole film of its oxide, with fixed charge taken out (Adachi et al., ECS Transactions 11(4), 157, 2007).", "limits": "There is no silicon channel, gate metal or fixed charge, and the layer was put at the interface by hand. The potentials have no explicit long-range electrostatics. PET-MAD's energies favour large dipoles more than r²SCAN's do, so it probably exaggerates differences between layers. The slab's free faces can set its gap. The melt's height is fixed by an assumed volume for each oxide, which the added thickness mostly repeats.", "note": "This is one small glass. Its step scatters from glass to glass by 0.6 to 1.2 V, depending on the layer, so only the mean of many is a prediction. A state's shares are as the DFT code divides it among the atoms, and another division would give other shares.", "zero_of_the_shifts": "The blank only adds HfO₂ to HfO₂, which should shift nothing, yet its vacuum step lies 0.26 ± 0.05 V from that of the stack with no layer, for an unknown cause. So the zero of these shifts is unsure by about that much, and those from the blank were mostly more negative than the measured ones. This layer's mean shift is negative from the blank and positive from the stack with no layer, so the calculation doesn't show which way it moves a threshold.", "threshold_shift_of_all_cells_V": {"mean": -0.112, "standard_error": 0.085, "cells": 128, "mean_from_the_stack_with_no_layer": 0.152}, "r2SCAN": {"vacuum_step_hafnia_less_silica_eV": -0.802, "slab_gap_eV": 3.863, "highest_filled_state_shares": {"Si": 0.0, "O": 0.93, "Hf": 0.05, "Sc": 0.02, "C": 0.0}, "lowest_empty_state_shares": {"Si": 0.01, "O": 0.24, "Hf": 0.03, "Sc": 0.72, "C": 0.0}, "threshold_shift_V": -0.602, "largest_force_left_eV_per_angstrom": 0.141, "dopants": {"C": {"effective_coordination_number": 2.47, "oxygen_bond_angstrom": 1.219, "share_of_its_oxygens_on_Si": 0.2, "share_of_its_oxygens_on_Hf": 0.2}, "Sc": {"effective_coordination_number": 4.17, "oxygen_bond_angstrom": 2.025, "share_of_its_oxygens_on_Si": 0.58, "share_of_its_oxygens_on_Hf": 0.33}}, "Si_O_Si_bridges": 41, "oxygens_on_one_Si": 14, "O_O_bonds": 0}, "structure_from_the_learned_potentials": {"cell_angstrom": [10.5, 10.5, 29.0], "elements": "Si O Si O O Si Si O Si O O O O Si O Si O O O O Si O Si O O Si Si Si O O O O Si O O Si O O O Si O O O Si O Si O O O O O O O Si Si O O O O O O O Si Si Si O Si O O Si O O O Hf O O O Hf Hf O Hf O O O O O O O O O O Hf O O O Hf O O O Hf O O O O O Hf O O O Hf O Hf O Hf Hf O Hf O O O O O Hf Hf O Hf Hf O O O Hf O Hf Hf O O Hf O O O Hf O Hf Hf O O O Sc O O Sc O Sc O Sc O O O C Sc O Sc C O O", "tags": "000011000110111111111010000111101010110101001101010011001110000000001100122111212212122122211111112122112221221221221211122211112212211221222111111111111111111111111", "positions_angstrom": [[4.75, 7.036, 8.671], [2.42, 5.132, 5.925], [0.911, 1.338, 6.19], [9.968, 1.146, 5.421], [7.956, 0.258, 12.254], [7.227, 5.556, 9.368], [4.015, 5.354, 6.302], [6.361, 6.863, 8.881], [9.177, 10.267, 5.854], [10.134, 7.616, 9.718], [5.33, 0.637, 12.153], [8.077, 5.046, 8.023], [3.01, 0.921, 13.621], [4.038, 10.385, 12.758], [6.241, 4.56, 10.239], [9.862, 6.229, 10.559], [2.588, 4.622, 10.592], [8.818, 7.99, 16.494], [4.408, 0.236, 9.236], [1.949, 9.123, 9.415], [1.63, 4.889, 9.34], [4.184, 5.686, 7.911], [3.563, 9.447, 9.862], [8.884, 2.545, 8.135], [4.571, 6.675, 5.514], [6.017, 2.934, 6.277], [1.333, 4.062, 6.518], [6.768, 1.124, 11.603], [1.366, 1.259, 15.057], [6.612, 4.902, 12.996], [3.143, 9.974, 11.411], [9.097, 10.41, 7.494], [1.584, 4.651, 14.752], [2.568, 8.235, 5.534], [2.056, 2.252, 11.443], [8.727, 3.839, 7.162], [0.114, 10.424, 12.546], [6.792, 1.126, 9.957], [7.56, 3.459, 6.073], [8.295, 9.364, 15.735], [10.188, 4.301, 6.525], [6.95, 2.676, 12.0], [1.618, 2.688, 5.684], [0.97, 7.788, 8.886], [1.883, 6.458, 8.93], [9.227, 0.267, 13.29], [4.386, 8.223, 7.61], [9.173, 1.615, 14.198], [6.209, 0.022, 7.529], [9.968, 0.819, 9.912], [0.701, 8.116, 7.352], [10.209, 9.089, 5.333], [0.07, 4.938, 9.842], [2.793, 3.617, 11.877], [6.171, 10.5, 5.899], [0.667, 1.459, 7.789], [8.28, 6.006, 10.509], [4.439, 3.584, 12.002], [4.241, 7.936, 9.977], [5.818, 1.536, 5.438], [7.659, 10.104, 5.324], [1.819, 3.884, 8.04], [4.148, 8.184, 5.988], [5.887, 1.155, 8.639], [1.2, 8.951, 6.048], [4.926, 4.071, 5.885], [9.696, 1.158, 8.38], [5.078, 9.391, 5.398], [2.15, 4.215, 13.28], [6.001, 4.013, 11.798], [1.77, 10.483, 6.059], [5.759, 2.565, 7.848], [4.223, 7.806, 19.462], [4.342, 2.452, 23.252], [0.342, 9.456, 21.664], [6.707, 4.186, 19.988], [4.442, 9.872, 17.758], [5.433, 9.497, 19.517], [7.008, 7.702, 22.149], [9.167, 5.874, 18.048], [4.345, 5.951, 23.251], [3.199, 0.703, 23.674], [9.507, 7.887, 19.494], [5.641, 7.701, 23.622], [1.642, 9.456, 18.058], [0.344, 5.954, 21.664], [5.593, 9.455, 21.665], [9.257, 2.491, 17.796], [0.39, 4.202, 23.618], [8.118, 2.452, 21.86], [8.121, 5.953, 21.858], [2.752, 4.116, 18.027], [6.697, 7.671, 20.043], [1.222, 6.047, 17.818], [3.844, 5.809, 17.998], [5.224, 5.926, 19.538], [7.108, 9.437, 18.23], [4.166, 4.16, 19.771], [8.449, 4.203, 23.672], [0.134, 5.921, 19.53], [5.59, 2.454, 21.665], [3.201, 7.704, 23.673], [1.537, 0.742, 19.985], [1.48, 7.626, 20.011], [0.339, 2.452, 21.661], [9.594, 2.452, 23.248], [3.198, 4.203, 23.676], [4.189, 0.7, 19.831], [5.64, 4.202, 23.621], [9.597, 9.452, 23.252], [6.748, 0.744, 20.013], [9.594, 5.952, 23.249], [0.392, 0.704, 23.621], [7.914, 4.163, 18.258], [1.757, 4.203, 22.148], [2.871, 9.454, 21.862], [2.905, 0.688, 18.226], [5.593, 5.952, 21.664], [4.163, 6.404, 13.068], [9.442, 4.121, 19.711], [1.472, 4.195, 19.804], [8.451, 0.705, 23.676], [4.344, 9.453, 23.25], [7.007, 0.703, 22.15], [6.65, 5.929, 18.085], [0.367, 9.428, 19.601], [7.896, 7.549, 18.347], [8.921, 0.178, 16.544], [2.868, 2.454, 21.863], [2.872, 5.952, 21.862], [5.285, 2.48, 19.565], [5.641, 0.704, 23.623], [1.757, 0.702, 22.146], [2.74, 7.551, 17.987], [8.177, 4.389, 16.131], [8.119, 9.453, 21.868], [1.759, 7.703, 22.147], [6.707, 2.444, 18.049], [8.45, 7.7, 23.675], [0.392, 7.704, 23.62], [7.007, 4.203, 22.147], [9.54, 0.55, 19.475], [7.95, 0.826, 18.278], [0.144, 2.432, 19.454], [9.113, 9.362, 14.256], [1.035, 6.24, 14.792], [0.096, 3.958, 15.16], [4.718, 9.207, 15.728], [6.724, 9.475, 15.549], [3.323, 7.936, 16.23], [10.307, 7.404, 13.677], [4.364, 9.228, 13.754], [9.831, 5.787, 16.143], [1.359, 2.282, 17.833], [1.092, 0.602, 11.011], [2.551, 4.287, 15.982], [5.55, 6.908, 14.857], [8.934, 6.224, 14.355], [4.862, 6.655, 13.95], [8.129, 4.441, 14.167], [3.286, 0.47, 15.818], [10.178, 2.021, 15.916], [2.546, 0.873, 14.867], [10.425, 6.518, 12.016], [3.93, 2.451, 17.944]]}, "structure_after_r2SCAN": {"cell_angstrom": [10.5, 10.5, 29.0], "elements": "Si O Si O O Si Si O Si O O O O Si O Si O O O O Si O Si O O Si Si Si O O O O Si O O Si O O O Si O O O Si O Si O O O O O O O Si Si O O O O O O O Si Si Si O Si O O Si O O O Hf O O O Hf Hf O Hf O O O O O O O O O O Hf O O O Hf O O O Hf O O O O O Hf O O O Hf O Hf O Hf Hf O Hf O O O O O Hf Hf O Hf Hf O O O Hf O Hf Hf O O Hf O O O Hf O Hf Hf O O O Sc O O Sc O Sc O Sc O O O C Sc O Sc C O O", "tags": "000011000110111111111010000111101010110101001101010011001110000000001100122111212212122122211111112122112221221221221211122211112212211221222111111111111111111111111", "positions_angstrom": [[4.75, 7.036, 8.671], [2.42, 5.132, 5.925], [0.911, 1.338, 6.19], [9.968, 1.146, 5.421], [8.059, 0.05, 12.043], [7.245, 5.554, 9.36], [4.015, 5.354, 6.302], [6.361, 6.863, 8.881], [9.177, 10.267, 5.854], [10.096, 7.606, 9.642], [5.464, 0.488, 12.071], [8.077, 5.046, 8.023], [3.235, 0.8, 13.548], [4.158, 10.238, 12.64], [6.316, 4.468, 10.181], [9.867, 6.241, 10.528], [2.627, 4.557, 10.533], [8.886, 7.491, 15.991], [4.428, 0.243, 9.203], [1.956, 9.136, 9.377], [1.629, 4.885, 9.335], [4.184, 5.686, 7.911], [3.596, 9.435, 9.802], [8.884, 2.545, 8.135], [4.571, 6.675, 5.514], [6.017, 2.934, 6.277], [1.333, 4.062, 6.518], [6.883, 0.991, 11.524], [1.458, 0.738, 14.851], [6.506, 4.68, 12.958], [3.204, 9.934, 11.328], [9.097, 10.41, 7.494], [1.813, 4.256, 14.623], [2.568, 8.235, 5.534], [2.131, 2.091, 11.165], [8.727, 3.839, 7.162], [0.236, 10.31, 12.372], [6.849, 1.135, 9.9], [7.56, 3.459, 6.073], [8.399, 8.97, 15.416], [10.188, 4.301, 6.525], [7.079, 2.548, 12.001], [1.618, 2.688, 5.684], [0.97, 7.788, 8.886], [1.889, 6.464, 8.956], [9.324, 0.011, 13.08], [4.386, 8.223, 7.61], [9.19, 1.334, 14.025], [6.209, 0.022, 7.529], [9.93, 0.784, 9.896], [0.701, 8.116, 7.352], [10.209, 9.089, 5.333], [0.068, 4.933, 9.826], [2.867, 3.411, 11.679], [6.171, 10.5, 5.899], [0.667, 1.459, 7.789], [8.284, 6.009, 10.513], [4.508, 3.293, 11.732], [4.238, 7.918, 9.964], [5.818, 1.536, 5.438], [7.659, 10.104, 5.324], [1.819, 3.884, 8.04], [4.148, 8.184, 5.988], [5.887, 1.155, 8.639], [1.2, 8.951, 6.048], [4.926, 4.071, 5.885], [9.696, 1.158, 8.38], [5.078, 9.391, 5.398], [2.269, 3.894, 13.111], [6.025, 3.846, 11.686], [1.77, 10.483, 6.059], [5.759, 2.565, 7.848], [4.453, 7.279, 19.193], [4.557, 1.906, 22.941], [0.557, 8.909, 21.353], [6.915, 3.657, 19.687], [4.625, 9.336, 17.487], [5.65, 8.962, 19.212], [7.223, 7.156, 21.838], [9.391, 5.324, 17.687], [4.56, 5.404, 22.94], [3.414, 0.156, 23.363], [9.738, 7.362, 19.072], [5.856, 7.154, 23.311], [1.852, 8.922, 17.764], [0.559, 5.408, 21.353], [5.808, 8.908, 21.354], [9.435, 1.96, 17.58], [0.604, 3.656, 23.308], [8.333, 1.906, 21.55], [8.336, 5.406, 21.548], [2.989, 3.653, 17.779], [6.953, 7.114, 19.699], [1.547, 5.45, 17.619], [4.13, 5.314, 17.697], [5.476, 5.409, 19.231], [7.311, 8.895, 17.894], [4.386, 3.654, 19.474], [8.664, 3.656, 23.361], [0.352, 5.391, 19.219], [5.805, 1.907, 21.354], [3.416, 7.157, 23.362], [1.747, 0.212, 19.68], [1.688, 7.101, 19.71], [0.554, 1.905, 21.35], [9.809, 1.905, 22.937], [3.413, 3.656, 23.366], [4.402, 0.16, 19.548], [5.855, 3.655, 23.31], [9.812, 8.905, 22.941], [6.959, 0.19, 19.712], [9.808, 5.405, 22.938], [0.607, 0.157, 23.31], [8.108, 3.619, 17.996], [1.972, 3.656, 21.837], [3.086, 8.907, 21.551], [3.084, 0.177, 17.956], [5.808, 5.405, 21.353], [4.1, 6.087, 13.072], [9.652, 3.618, 19.425], [1.684, 3.634, 19.543], [8.666, 0.158, 23.365], [4.559, 8.906, 22.94], [7.222, 0.156, 21.839], [6.885, 5.386, 17.746], [0.579, 8.892, 19.295], [8.112, 7.014, 17.963], [9.14, -0.329, 16.281], [3.083, 1.907, 21.552], [3.086, 5.405, 21.551], [5.473, 1.941, 19.265], [5.856, 0.158, 23.312], [1.972, 0.155, 21.836], [2.98, 7.03, 17.711], [8.313, 3.677, 15.828], [8.334, 8.906, 21.557], [1.974, 7.156, 21.836], [6.897, 1.899, 17.767], [8.665, 7.153, 23.364], [0.606, 7.157, 23.309], [7.221, 3.656, 21.836], [9.75, -0.003, 19.178], [8.148, 0.287, 18.012], [0.357, 1.908, 19.18], [9.196, 9.038, 13.935], [1.084, 5.771, 14.686], [0.453, 3.401, 15.107], [4.85, 8.795, 15.468], [6.846, 9.212, 15.26], [3.506, 7.444, 15.937], [10.209, 6.963, 13.721], [4.431, 8.983, 13.521], [9.887, 5.016, 15.773], [1.532, 1.76, 17.536], [1.144, 0.454, 10.818], [2.902, 3.887, 15.729], [5.738, 6.711, 14.6], [9.051, 5.398, 13.966], [4.924, 6.378, 13.828], [8.008, 3.726, 13.862], [3.406, 0.056, 15.654], [10.328, 1.563, 15.748], [2.679, 0.522, 14.72], [10.537, 6.594, 11.92], [4.113, 1.929, 17.684]]}, "run_times": ["melt and quench of 2 cells with the learned potential PET-MAD, 64 runs (165 atoms): 2,082 to 5,912 s each on 4 vCPUs (AMD EPYC, Intel Xeon).", "r²SCAN relaxation, 128 runs (165 atoms): 123 to 1,053 s each on 16 vCPUs (AMD EPYC, Intel Xeon).", "HSE06 single point, 4 runs (165 atoms): 531 to 640 s each on 16 vCPUs (AMD EPYC, Intel Xeon)."]}